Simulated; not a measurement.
{"formula": "Cu3V2F12·12H2O", "space_group": "P-1", "property": "band gap", "method": {"name": "HSE06, without phonons or spin–orbit coupling", "program": "dft", "known_error": "In our tests on 44 magnetic insulators of 3d metals, HSE06 missed the measured gap, mostly an edge of absorption, by 0.7 eV on average, and was usually too wide."}, "notes": ["HSE06 can hold up moments and open a false gap in a compound that is really a metal, as many with one d electron or a mixed valence are.", "Excitations within a partly filled d shell can absorb light far below this gap.", "The remaining notes are on the crystal's structure and ground state.", "r²SCAN+U can choose the wrong magnetic order, or give one to a crystal that really has none."], "caution": "The crystal's structure or ground state is in some doubt; see the notes after the results.", "structure": {"cell": {"a": 7.455, "b": 7.535, "c": 8.069, "alpha": 88.41, "beta": 90, "gamma": 86.58}, "sites": [["Cu", "1a", 0, 0, 0], ["Cu", "1e", 0.5, 0.5, 0], ["Cu", "1f", 0.5, 0, 0.5], ["V", "1d", 0.5, 0, 0], ["V", "1g", 0, 0.5, 0.5], ["O", "2i", 0.0105, 0.7586, 0.9083], ["O", "2i", 0.096, 0.923, 0.2155], ["O", "2i", 0.2546, 0.0194, 0.5805], ["O", "2i", 0.262, 0.466, 0.8989], ["O", "2i", 0.4037, 0.4252, 0.216], ["O", "2i", 0.4669, 0.7492, 0.4508], ["H", "2i", -0.0047, 0.7593, 0.787], ["H", "2i", 0.1027, 0.794, 0.2401], ["H", "2i", 0.1118, 0.674, 0.9336], ["H", "2i", 0.1706, 0.1043, 0.5207], ["H", "2i", 0.2181, 0.9646, 0.2273], ["H", "2i", 0.221, 0.3484, 0.9265], ["H", "2i", 0.2514, 0.0493, 0.6986], ["H", "2i", 0.2658, 0.4741, 0.7756], ["H", "2i", 0.2864, 0.4841, 0.2416], ["H", "2i", 0.3781, 0.6838, 0.5123], ["H", "2i", 0.392, 0.2953, 0.223], ["H", "2i", 0.4266, 0.333, 0.5569], ["F", "2i", 0.0477, 0.2654, 0.4188], ["F", "2i", 0.0848, 0.5892, 0.2896], ["F", "2i", 0.2542, 0.4947, 0.5835], ["F", "2i", 0.2786, 0.0953, 0.8948], ["F", "2i", 0.3958, 0.7787, 0.0301], ["F", "2i", 0.4011, 0.0776, 0.2217]], "relaxed_in": "r²SCAN+U (U = 1 eV on V)", "starting_structure": "a measured one from the Crystallography Open Database"}, "values": {"band_gap_eV": 2.96, "gap_type": "direct", "valence_top_at": "Γ", "conduction_bottom_at": "Γ", "least_direct_gap_eV": 2.96, "sizes_of_the_largest_moments_within_atomic_spheres_μB": {"V": 1.53, "Cu": 0.81}}, "ground_state": {"method": "r²SCAN+U", "program": "dft", "energy_above_hull_meV_per_atom": 0, "band_gap_eV": 0.53, "magnetic_order": "ferrimagnetic", "kind_of_order_is_decided_in_this_method": false}, "notes_on_the_results": {"notes": ["Both edges belong to the majority spin.", "The remaining notes are on the crystal's structure and ground state.", "The magnetic order is undecided, since the lowest states are too close to rank with confidence."]}, "run_times": {"this_property": ["HSE06 single point (53 atoms, 16 k-points, spin-polarised): 3.4 min on 16 vCPUs (AMD EPYC)."]}}